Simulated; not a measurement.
{"formula": "Li2WSiN4", "space_group": "I-4", "property": "relaxed structure and formation energy", "method": {"name": "r²SCAN", "program": "dft", "known_error": "On compounds other than oxides and halides in our tests, it missed measured formation enthalpies by 0.06 eV per atom and volumes by 1.6% on average. Its competing phases and elements may have used any of our builds. Put on one zero, their energies agreed within 0.13 meV per atom in nine of ten, but about one magnetic run in fifty ended in another state."}, "notes": ["A learned potential took the relaxation's first steps, and DFT finished it. No distortion of lower symmetry was looked for, except any that an order of spins or orbitals brings, so the crystal may be unstable against one.", "The values with spin–orbit coupling rest on a further run, with no atom moved. All the others leave it out.", "The hull is built from a list of measured and predicted phases of these elements, in the same method. Most of those were relaxed by a learned potential and then loosely by DFT, which in a few left the potential's cell as it was.", "In our tests the cohesive energies of 22 transition metals missed by 0.4 eV per atom on average, and a compound carries its elements' errors in proportion.", "A label such as Li1 counts that element's sites, in the structure's order.", "The formation energy is relative to bcc Li, bcc W, diamond Si and N₂ molecules.", "Our list of phases has no other structure of this formula, so none was compared.", "The gap in r²SCAN is typically 20 to 30% too narrow, by our tests."], "values": {"formation_energy_eV_per_atom": -0.952, "energy_above_hull_meV_per_atom": 29, "cohesive_energy_eV_per_atom": 5.32, "band_gap_eV": 2.96, "gap_is_direct": false, "least_direct_gap_eV": 3.05, "density_g_per_cm3": 5.14, "volume_Å3_per_atom": 11.39, "magnetic_order": "none", "formation_energy_with_spin_orbit_eV_per_atom": -0.946, "band_gap_with_spin_orbit_eV": 2.89, "least_direct_gap_with_spin_orbit_eV": 3.02, "dimensions_of_bonding": 3, "is_polar": false, "nearest_neighbours_Å": {"Si–N": 1.74, "W–N": 1.86, "Li–N": 2.12}, "neighbours": {"Li1": "4 N at 2.12 Å [LiN₄ tetrahedron, angles 105 to 119°]", "Li2": "4 N at 2.16 Å [LiN₄ tetrahedron, angles 103 to 124°]", "W": "4 N at 1.86 Å [WN₄ tetrahedron]", "Si": "4 N at 1.74 Å [SiN₄ tetrahedron]", "N": "1 Si at 1.74 Å, 1 W at 1.86 Å (Si–N–W 121°) and 2 Li at 2.12 and 2.16 Å"}, "shortest_distances_of_other_pairs_Å": {"Li–Li": 3.13, "Li–W": 3.13, "Li–Si": 3.13, "W–Si": 3.13}, "lowest_mixture_of_other_formulas": [{"formula": "LiSi2N3", "space_group": "Cmc2_1", "share_of_atoms": 0.375, "formation_energy_eV_per_atom": -1.322, "structure_is_from": "the Materials Project"}, {"formula": "Li5W7N12", "space_group": "P-31m", "share_of_atoms": 0.365, "formation_energy_eV_per_atom": -0.815, "structure_is_from": "our own calculations"}, {"formula": "Li6WN4", "space_group": "P4_2/nmc", "share_of_atoms": 0.204, "formation_energy_eV_per_atom": -0.914, "structure_is_from": "the Materials Project"}, {"formula": "N2", "space_group": "Pa-3", "share_of_atoms": 0.056, "formation_energy_eV_per_atom": -0.016, "structure_is_from": "the Materials Project"}], "energy_above_that_mixture_meV_per_atom": 29}, "structure": {"cell": {"a": 4.662, "c": 8.383}, "sites": [["Li", "2a", 0, 0, 0], ["Li", "2c", 0, 0.5, 0.25], ["W", "2b", 0, 0, 0.5], ["Si", "2d", 0, 0.5, 0.75], ["N", "8g", 0.1887, 0.2638, 0.6286]], "relaxed_in": "r²SCAN", "before_relaxation": {"source": "a calculated one from the Alexandria database", "space_group": "I-4", "cell": {"a": 4.71, "c": 8.452}, "sites": [["Li", "2a", 0, 0, 0], ["Li", "2c", 0, 0.5, 0.25], ["W", "2b", 0, 0, 0.5], ["Si", "2d", 0, 0.5, 0.75], ["N", "8g", 0.1877, 0.2645, 0.6287]]}}, "notes_on_the_results": {"notes": ["Through its 4 N, each Li shares corners with 4 Li (Li–N–Li 94°), 4 W and 4 Si. Through its 4 N, W shares corners with 8 Li and 4 Si. Through its 4 N, Si shares corners with 8 Li and 4 W.", "No moments survive from a start with parallel spins.", "The band gap is indirect, from a point near k = (0.63, 0.03, 0) to the zone-boundary point k = (0, 0, 1). The least direct gap lies at the zone-boundary point k = (0, 0, 1). Here k is in the reciprocal axes of the conventional cell."]}, "run_times": {"relaxation_and_ground_state": ["The learned potential PET-MAD, first guess at the structure, which DFT may not use (8 atoms): 8 s on 4 vCPUs (AMD EPYC).", "r²SCAN single point, 3 runs (8 atoms): from 5 s (75 k-points) to 11 s (5×5×5 k-mesh, spin-polarised) on 4 vCPUs (Intel Xeon), summing to 26 s.", "r²SCAN relaxation (8 atoms, 5×5×5 k-mesh, 6 steps): 11 s on 4 vCPUs (Intel Xeon).", "r²SCAN single point with band energies, 3 runs (8 atoms, 5×5×5 k-mesh): from 8 s (bands at 23 k-points) to 14 s (bands at 98 k-points) on 4 vCPUs (Intel Xeon), summing to 34 s.", "r²SCAN+SOC single point with band energies (8 atoms, 75 k-points, bands at 11 k-points): 14 s on 4 vCPUs (Intel Xeon).", "Together these used 6.2 vCPU-minutes."]}}